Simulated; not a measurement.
{"formula": "AgSbS2", "space_group": "C2/c", "property": "surface energy and band edges", "of": {"face": "(1 0 1)", "termination": "half a plane of Ag, with S at 0.79 Å beneath it as cut"}, "method": {"name": "r²SCAN on a slab, with HSE06 for the band edges that are marked so", "program": "dft", "known_error": "In our tests on ten faces, ionisation energies were on average 0.4 eV off in HSE06 and 0.8 in r²SCAN, and up to 1.1 and 1.7 too low (MgO), and seven faces' affinities 0.3 and 0.4 eV off on average, and up to 0.9 and 1.2; the surface energy is untested."}, "notes": ["The cut leaves half of one plane on each side, and a face that ends in a whole plane can have very different values.", "The cut breaks 4.4 Ag–S (2.55 to 2.63 Å) bonds per nm², besides 4.4 Ag–S (3.07 Å) and 4.4 Sb–S (3.31 Å) contacts, for the two new faces together.", "The slab is bare and stoichiometric. A learned potential (PET-OMat) chose its cut and starting positions, from which r²SCAN relaxed it, with its middle held. A reconstruction may have been missed.", "The values leave out spin–orbit coupling.", "The remaining notes are on the crystal's structure and ground state.", "r²SCAN puts Cu's and Ag's filled d levels too high, so such a compound's gap is typically 0.6 to 1.1 eV too narrow, and can close."], "caution": "Some of these results are doubtful; see the notes after them.", "values": {"surface_energy_J_per_m2": 0.24, "ionisation_energy_eV": 5.14, "electron_affinity_eV": 3.54, "ionisation_energy_hse06_eV": 5.47, "electron_affinity_hse06_eV": 3.35, "gap_at_face_eV": 1.6, "tensile_surface_stress_averaged_over_directions_N_per_m": 0.2, "outer_atoms_move_out_from_slab_middle_A": {"Ag": -0.99}}, "structure": {"cell": {"a": 12.796, "b": 4.627, "c": 13.274, "beta": 98.65}, "sites": [["Ag", "4a", 0, 0, 0], ["Ag", "4e", 0, 0.4918, 0.25], ["Sb", "8f", 0.2451, 0.0244, 0.8722], ["S", "8f", 0.1087, 0.3075, 0.4142], ["S", "8f", 0.1439, 0.1522, 0.699]], "relaxed_in": "r²SCAN", "starting_structure": "a measured one from the Crystallography Open Database", "slab": {"atoms": 160, "thickness_A": 21.2, "surface_cell": {"a": 9.25, "b": 19.77, "gamma": 90.0}}}, "ground_state": {"method": "r²SCAN", "program": "dft", "energy_above_hull_meV_per_atom": 0, "magnetic_order": "none"}, "notes_on_the_results": {"notes": ["Relaxing moves Ag atoms by up to 1.1 Å, so the values are of a face that has rearranged, and may no longer end as it was cut.", "The remaining notes are on the crystal's structure and ground state.", "Learned potentials relaxed some other structures of this formula and put them higher, and DFT didn't calculate them, so one may still be lower."]}, "run_times": {"this_property": ["The learned potential PET-OMat, first guess at the structure, which DFT may not use (16 atoms): 10 s on 4 vCPUs (AMD EPYC).", "The learned potential PET-OMat, screening and relaxations of candidate slabs, 3 runs (at most 128 atoms): from 2.3 min (1 face) to 8.7 min (17 faces) on 16 vCPUs, summing to 14 min.", "r²SCAN relaxation in a fixed cell, 6 runs (cell with vacuum): from 47 s (64 atoms, 4 k-points, 6 steps) to 2.5 min (160 atoms, 2 k-points, 7 steps) on 16 vCPUs (AMD EPYC), summing to 8.5 min.", "r²SCAN single point, 10 runs: from 12 s (32 atoms, 36 k-points) to 3.0 min (160 atoms, 6 k-points, cell with vacuum) on 16 vCPUs (AMD EPYC), summing to 8.3 min.", "r²SCAN single point, 2 runs (16 atoms): 17 s (45 k-points) and 19 s (54 k-points) on 4 vCPUs (AMD EPYC).", "r²SCAN single point with band energies, 3 runs (cell with vacuum): from 2.0 min (96 atoms, 5 k-points, bands at 13 k-points) to 5.7 min (160 atoms, 6 k-points, bands at 10 k-points) on 16 vCPUs (AMD EPYC), summing to 10 min.", "r²SCAN single point with band energies, 2 runs (16 atoms, bands at 1 k-point): 9 s (24 k-points) and 10 s (30 k-points) on 4 vCPUs (AMD EPYC).", "HSE06 single point with band energies (16 atoms, 30 k-points, bands at 4 k-points): 40 s on 16 vCPUs (AMD EPYC).", "HSE06 single point, 3 runs (cell with vacuum): from 1.8 min (64 atoms, 2 k-points) to 5.0 min (96 atoms, 2 k-points) on 16 vCPUs (AMD EPYC), summing to 9.8 min.", "Together these used 14 vCPU-hours.", "These runs were for 3 cuts of its faces together."]}}